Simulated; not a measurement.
{"formula": "SrLaInO4", "space_group": "Pca2_1", "property": "point defect", "of": {"defect": "Mg on La's site"}, "method": {"name": "HSE06 supercell at one k-point, with the atoms held where r²SCAN left them after a search in PBEsol, and corrected for its size", "program": "VASP 6.6.1, with our DFT code for the band gap and the permittivities, and pydefect 0.10.1 for the correction", "known_error": "Only two deep acceptors' levels were checked, which were 0.06 and 0.13 eV deeper than measured; it binds localised holes less deeply than our study in r²SCAN, by up to 2 eV in the widest gaps."}, "notes": ["Charges from +1 to −1 were calculated, in a supercell of 112 atoms whose images lie 11.9 Å apart. There, at one mean-value k-point, away from Γ, VASP relaxed ten defect structures with PBEsol, and then, with r²SCAN, the best at each charge that the defect held. A relaxation stops, often at its first step in the second functional, once it is predicted to gain under 4 meV more in the first or 8 meV in the second, and that gain is counted. One that runs out of steps may have up to 50 meV left. The size correction (after Kumagai and Oba) uses a static permittivity of 17.6 to 17.9 by axis.", "This Mg has no valence electron left to give once the defect's charge is −1, so at +1 the further holes are on the host's atoms. Only the nearest neighbours are listed, so longer bonds may be left out.", "The remaining notes are on the crystal's structure and ground state.", "The gap in r²SCAN is typically 20 to 30% too narrow, by our tests."], "caution": "Some of these results are doubtful; see the notes after them.", "structure": {"cell": {"a": 12.557, "b": 5.945, "c": 5.86}, "sites": [["Sr", "4a", 0.1477, 0.2067, 0], ["La", "4a", 0.146, 0.6932, 0.4808], ["In", "4a", 0.0005, 0.2461, 0.4895], ["O", "4a", 0.0281, 0.46, 0.7804], ["O", "4a", 0.0324, 0.9511, 0.69], ["O", "4a", 0.1696, 0.3008, 0.4138], ["O", "4a", 0.1744, 0.7756, 0.0823]], "relaxed_in": "r²SCAN", "starting_structure": "a calculated one from the Materials Project"}, "values": {"host_band_gap_eV": 4.31, "stable_charges": null, "transition_levels": [{"charges": "+1/-1", "above_valence_band_eV": null, "below_conduction_band_eV": null}]}, "ground_state": {"method": "r²SCAN", "program": "our DFT code", "energy_above_hull_meV_per_atom": 35, "magnetic_order": "none"}, "notes_on_the_results": {"notes": ["VASP then ran HSE06 on four of the defect's structures and on the perfect cell, with the atoms held. Those are the states that were stable in r²SCAN or might become so, and the hybrid hasn't tested any other charge. The valence-band top is the perfect cell's highest level, moved by r²SCAN's step from its k-point to the true top, and the gap of 4.3 eV is HSE06's by our DFT code.", "As the Fermi level rises through the gap, the defect's charge seems to go from +1 to −1. (+1/−1) isn't settled: at a charge of 0, the study in r²SCAN, with self-interaction taken out, traps its hole, and the hybrid binds it less than that study does, and by under 0.6 eV if at all, on a structure from that study. Whatever that state's energy, the charges +1 and −1 cross 0.75 eV above the valence-band top and 3.56 eV below the conduction-band bottom, so the acceptor level is at least that deep. The charge of +1 may not be stable at all, since the state at a charge of 0 may lie lower.", "Counting from the valence-band top, the study from r²SCAN's energies, in the same gap, has (+1/0) unsettled at 0.26 eV; (0/−1) at 1.04 eV. That study's energy at a charge of 0 isn't plain r²SCAN's, whose self-interaction tends to spread a carrier. The trapped hole's energy is taken from its orbital, as calculated in the same structure without that carrier.", "At a charge of −1, it has 4 O at 2.08 to 2.19 Å, where La had 6 O at 2.38 to 2.68 Å (of which 2 O are now 3.08 to 3.20 Å away), and lies 0.3 Å off the site. At a charge of +1, it has 5 O at 2.04 to 2.35 Å, where La had 6 O at 2.38 to 2.68 Å (of which 1 O is now 3.43 Å away), and lies 0.5 Å off the site, and 2 O atoms have moved 0.7 to 0.9 Å towards the defect's site, and two O have formed a bond of 1.53 Å.", "With self-interaction taken out, the study in r²SCAN traps a hole 1.04 eV from the valence-band top, at a charge of 0. Methods can differ by half an eV or more on such a carrier, even on one structure.", "These further numbers aren't settled. A state at a charge of 0 isn't counted, since a carrier is bound less than in r²SCAN with its self-interaction taken out. If it is counted, then by HSE06's own states, at +1, 0 and −1, the metastable (0/−1) lies 0.58 eV above the valence-band top.", "HSE06 often makes so wide a gap too narrow, by a few tenths of an eV or, in the widest, by over 2 eV, so levels may lie further from one edge or both than is given, and one just inside the true gap may be missed."]}, "run_times": {"this_property": ["Our DFT code, r²SCAN single point (28 atoms, 24 k-points): 27 s on 4 vCPUs (Intel Xeon 6975P-C).", "Our DFT code, HSE06 single point with band energies (28 atoms, 18 k-points, bands at 1 k-point): 2.5 min on 16 vCPUs (AMD EPYC).", "Our DFT code, r²SCAN single point with band energies (28 atoms, 75 k-points, bands at 4 k-points): 16 s on 4 vCPUs (AMD EPYC 9R05).", "Our DFT code, r²SCAN DFPT Γ-point phonons, permittivity and Born charges with their ground state (28 atoms, 24 k-points, further k-points of its own for the field's response): 7.1 min on 4 vCPUs (Intel Xeon 6975P-C).", "pydefect, finite-size charge corrections, 22 runs: 2 to 5 s each on 4 vCPUs, summing to 63 s.", "Its runs, timed or not, include those on the perfect crystal, and the semilocal search for the defect's structures."]}}